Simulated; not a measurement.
{"title": "HF replacing NH₂ on (*N)₃Si(NH₂), with NH₃ as the proton's relay, on β-Si₃N₄(10-10) with 4.5 NH₂ and 4.5 NH per nm²", "sort": "exchange of an end group", "process": "chemical etching, by neutral molecules or atoms in a vacuum, with no ions, light or solvent", "equation": "(*N)₃Si(NH₂) + HF(g) + NH₃(g) → (*N)₃SiF + NH₃(g) + NH₃(g)", "notation": "A star marks an atom that is bound to the rest of the solid, a dot a dangling bond, and (g) one molecule or atom in the gas.", "surface": "β-Si₃N₄(10-10) with 4.5 NH₂ and 4.5 NH per nm².", "molecules": ["HF, hydrogen fluoride", "NH₃, ammonia"], "series": [{"series": "A molecule breaks one of a surface atom's bonds (the etchant: HF; the surface: β-Si₃N₄(10-10) with 4.5 NH₂ and 4.5 NH per nm²; the site: 1; the bond: to NH₂; the atom's end groups: (NH₂); the atom's bonds to the solid: 3)", "what_changes": "the proton's relay", "here": "NH₃"}, {"series": "A molecule breaks one of a surface atom's bonds (the etchant: HF; the proton's relay: NH₃; the atom's end groups: (NH₂); the atom's bonds to the solid: 3; the kind of bond: an end group's)", "what_changes": "the surface and its site", "here": "β-Si₃N₄(10-10) with 4.5 NH₂ and 4.5 NH per nm²; site 1; (*N)₃Si(NH₂); bond to NH₂"}], "method": {"slab": "The slab was cut from the bulk crystal, with six planes of Si. Its lowest layers are held at the bulk's places, and their cut bonds are capped with H. Its top was annealed with the learned potential PET-MAD-S 1.6, and r²SCAN+rVV10 then chose among several forms. For this record DFT relaxed all but the 48 held atoms of the slab's 120 (Si₃₆N₅₄H₃₀), in a periodic cell of 11.56 by 11.56 Å at 98° (1.32 nm²) that is 25 Å high. The cell's sides and the held atoms' places were set beforehand, with our DFT code, another plane-wave PAW code.", "dft": "Plane-wave PAW DFT in VASP 6.6.1, with a cutoff of 500 eV, the Γ point alone, Gaussian smearing of 0.01 eV and a dipole correction. Each gas is one molecule in a box, at the same cutoff. The PAW datasets are VASP's F_GW_new, H_GW, N_GW_new and Si, whose projectors are applied in real space on slabs. Structures were converged on r²SCAN+rVV10's own forces, to 0.03 eV/Å unless a doubt says otherwise, by our optimiser, in which a learned potential only chooses the next point. Each energy is then a single point from a fresh start, with its total moment held at a whole number. Where a closed shell on a slab had orbitals that polarise easily, or a narrow gap, a start with opposed moments was tried too, and a triplet if that won, if the gap was narrow or, in r²SCAN+rVV10, if one atom had filled and empty levels close together. A molecule with a small gap was tried at other total moments. Other methods began from r²SCAN+rVV10's moments, and on a slab kept an open shell's total. The lowest state is given, and that search can miss a lower one. The values in HSE06-D3(BJ), rev-vdW-DF2 and RPBE are such single points on r²SCAN+rVV10's structures, and not those methods' own minima or saddles. RPBE has no dispersion term, so can put a state that dispersion binds, as it does a large adsorbed molecule, far too high. Short launches in RPBE start each run, seed its spins, and print the charges of r²SCAN+rVV10's orbitals, which they then hold still. Their energies and forces, of which VASP can warn, aren't used. HSE06's exact exchange is on VASP's coarser grid (PRECFOCK = Fast), which by an estimate puts about 1% of such cases off by 0.02 to 0.05 eV, or over 10% of a small value.", "search": "Paths were searched with the potential PET-MAD (PET-MAD-S 1.6, learned from r²SCAN without spin), with D3(BJ) added. From 1 choice of reacting atoms it relaxed 153 poses with the bonds half made, tried to climb from 3 of them to saddles, and drove the bonds from 16 other starts, and found 7 paths, repeats included. 5 of the lowest paths were then tried in DFT. The record gives one that runs downhill from the gas if there is one, and otherwise the lowest, preferring those without side reactions. Each saddle has a negative curvature in DFT, and was followed down on both sides. A lower path, or another reaction altogether, may exist. Any barrier between the gas and the path's start wasn't searched for in DFT. Beside those counts, a second search from 24 new starts, with another learned potential, offered DFT one further path. The path that is given came from it. The lowest product was also sought by a second search, from new starts. Adsorbed forms were then sought again, by 353 relaxations on PET-MAD, this time also keeping those in which a proton passes to a base. Some began on the nearby NH₂ groups, which was only tried for hydrogen halides. DFT relaxed 5 of the new forms.", "clusters": "A value “on a cluster” is the slab's in HSE06-D3(BJ), plus the named method's less HSE06-D3(BJ)'s on H12FN5Si, which is cut from each structure around the reacting atoms, with H on its 6 cut bonds. A gas is its own cluster. Those runs are PySCF's, all-electron and scalar-relativistic (X2C), with density fitting and no counterpoise correction. The functionals are in x2c-TZVPPall with added diffuse functions, and the VV10 and rVV10 terms are evaluated on densities that were converged without them. CCSD(T) is on restricted Hartree–Fock orbitals in x2c-TZVPPall, with a frozen core, and without the empty natural orbitals that MP2 and HSE06 hardly fill. MP2 adds those orbitals and the step to x2c-QZVPPall with diffuse functions, without extrapolating. Whatever the cluster leaves out, such as most of a molecule's binding by dispersion, stays the hybrid's. As a test of the cut, the change from r²SCAN+rVV10 to HSE06-D3(BJ) in the barrier differs by 0.07 eV between cluster and slab, or 9% of that value. In six steps of deposition, ωB97M-V's values on a cluster lay a mean 0.07 eV (6%) from its values on the whole slab in our DFT code, mostly binding more, and 0.19 eV (25%) for one adsorption.", "zero_point_terms": "They are harmonic, from the vibrations of 13 atoms at and around the reacting bonds, with all the others held. DFT's are from central differences of 0.03 Å, which soften the turning of an X–H, so that a free H₂'s or HF's reads up to about 200i cm⁻¹. "}, "known_errors": ["Where 17 saddles from the same search were set against experiments, mostly for small molecules on silicon and metals, r²SCAN+rVV10's energy from the gas was off by 0.38 eV on average (70% of their mean size), and too low in 16. Against seven measured activation energies of eliminations from silanes, halodisilanes and germanes in the gas, r²SCAN+rVV10 with zero-point terms was off by 0.18 eV on average (8%), and missed our mark on the changes between like reactions (0.28 eV off, or about 100% of their mean size). On those molecules ωB97M-V (7%) and CCSD(T) (5%) met our marks. The highest step of one atom's removal didn't predict the measured activation energies of eight whole etches of Si and SiO₂, and missed our mark. Three of those, all by halogens or their atoms, had a stage for which no path to a stable product was found, and the other five were off by 0.8 eV on average (about 80%). These checks, and any counts of repeated searches, are from calculations in our DFT code, another code. The quickest 26 of 28 steps that were searched afresh in both codes had the same sort of outcome, though in one a search found only a part of the path. Their r²SCAN+rVV10 barriers and other energies differed by a mean 0.018 eV (under 2%), and by at most 0.05 eV but for two reaction energies (0.13 and 0.28 eV), whose searches probably found different products. The other 2 weren't compared.", "In a random 44 steps with a whole barrier, a harder search from another seed moved that by a mean 0.04 eV (3%), and lowered no highest saddle by over 0.05 eV, but in two it found only a barrier 0.3 or 0.5 eV (5 or 48%) higher. Of eight with a partial or stray path, it lowered one by 1.05 eV (75% of those barriers' mean). Of 11 with no barrier, it gave a saddle in one. ", "Energies are electronic ones, extrapolated to no smearing, with no zero-point, thermal or entropy terms and no spin–orbit coupling. They hold for this slab and coverage, and the slab's size wasn't varied for this case.", "A lower adsorbed form may still lie nearby. "], "reacting_bonds": {"mechanism_searched": "The reacting Si atom gains F, and the N atom from which it parts gains H. The proton goes by way of NH₃, which takes it and gives up one of its own.", "site_and_mechanism": "by a relay", "bonds_to_form": ["Si79–F121", "N123–H122", "N103–H124"], "bonds_to_break": ["F121–H122", "N123–H124", "Si79–N103"]}, "outcome": "Three saddles were found on the path.", "values": [{"quantity": "barrier", "definition": "The energy of saddle 3 less that of intermediate 2. It's the path's largest rise from a minimum to a later saddle. Each method takes its own largest such value, among the sound states that it calculated, so in RPBE it's from the path's start to saddle 3.", "eV": {"r²SCAN+rVV10": 0.8, "CCSD(T) on a cluster": 0.77, "HSE06-D3(BJ)": 0.9, "rev-vdW-DF2": 0.81, "RPBE": 0.78, "ωB97M-V on a cluster": 0.77}, "agreement": "The slab's 3 methods with dispersion span 0.10 eV, or 12% of r²SCAN+rVV10's value.", "zero_point_term_to_add_eV": {"r²SCAN+rVV10": -0.03}}, {"quantity": "saddle's energy from the gas", "definition": "The energy of saddle 3 less that of the reactants apart. It's negative where the saddle lies below the gas's level.", "eV": {"r²SCAN+rVV10": -0.66, "CCSD(T) on a cluster": -0.45, "HSE06-D3(BJ)": -0.51, "rev-vdW-DF2": -0.61, "RPBE": 0.09, "ωB97M-V on a cluster": -0.57}, "agreement": "The slab's 3 methods with dispersion agree on the sign, and span 0.15 eV, or 23% of r²SCAN+rVV10's value. RPBE, without dispersion, has the opposite sign to r²SCAN+rVV10.", "zero_point_term_to_add_eV": {"r²SCAN+rVV10": 0.16}}, {"quantity": "reverse barrier", "definition": "The energy of saddle 3 less that of the path's end. It's the largest such rise on the way back from the path's end.", "eV": {"r²SCAN+rVV10": 1.09, "CCSD(T) on a cluster": 1.2, "HSE06-D3(BJ)": 1.13, "rev-vdW-DF2": 1.01, "RPBE": 1.19, "ωB97M-V on a cluster": 1.1}, "agreement": "The slab's 3 methods with dispersion span 0.12 eV, or 11% of r²SCAN+rVV10's value.", "zero_point_term_to_add_eV": {"r²SCAN+rVV10": 0.0}}, {"quantity": "largest rise", "definition": "Each method's own largest rise from one state to a later one, between the reactants and the products, among the states that it calculated. In r²SCAN+rVV10 it's from intermediate 2 to saddle 3.", "eV": {"r²SCAN+rVV10": 0.8, "CCSD(T) on a cluster": 0.77, "HSE06-D3(BJ)": 0.9, "rev-vdW-DF2": 0.81, "RPBE": 0.78, "ωB97M-V on a cluster": 0.77}, "agreement": "The slab's 3 methods with dispersion span 0.10 eV, or 12% of r²SCAN+rVV10's value.", "zero_point_term_to_add_eV": {"r²SCAN+rVV10": -0.03}}, {"quantity": "adsorption energy", "definition": "The energy of intermediate 2 less that of the reactants apart. It's negative where the gas binds, and includes a proton's move to a base. Only places near the reacting sites were searched.", "eV": {"r²SCAN+rVV10": -1.46, "CCSD(T) on a cluster": -1.22, "HSE06-D3(BJ)": -1.41, "rev-vdW-DF2": -1.42, "RPBE": -0.66, "ωB97M-V on a cluster": -1.34}, "agreement": "The slab's 3 methods with dispersion agree on the sign, and span 0.05 eV, or 3% of r²SCAN+rVV10's value. RPBE, without dispersion, has the same sign as r²SCAN+rVV10.", "zero_point_term_to_add_eV": {"r²SCAN+rVV10": 0.19}}, {"quantity": "reaction energy", "definition": "The energy of the products apart less that of the reactants apart. It's negative where the step releases energy. The surface after was relaxed from this path's end, and may not be in its lowest form.", "eV": {"r²SCAN+rVV10": -1.0, "CCSD(T) on a cluster": -0.92, "HSE06-D3(BJ)": -0.88, "rev-vdW-DF2": -0.89, "RPBE": -1.04, "ωB97M-V on a cluster": -0.93}, "agreement": "The slab's 3 methods with dispersion agree on the sign, and span 0.12 eV, or 12% of r²SCAN+rVV10's value. RPBE, without dispersion, has the same sign as r²SCAN+rVV10.", "zero_point_term_to_add_eV": {"r²SCAN+rVV10": 0.03}}, {"quantity": "reaction energy to the lowest product found", "definition": "The same equation's energy, to the lowest product of a separate search over sites and conformers, which a learned potential proposed and DFT relaxed. No path to that product was calculated. This case's series take this value. Its route or site: by a relay. In it Si79 is bonded to F121, N69, N67 and N65; F121 is bonded to Si79.", "eV": {"r²SCAN+rVV10": -1.14, "HSE06-D3(BJ)": -1.01, "rev-vdW-DF2": -1.04, "RPBE": -1.19}, "agreement": "The slab's 3 methods with dispersion agree on the sign, and span 0.13 eV, or 11% of r²SCAN+rVV10's value. RPBE, without dispersion, has the same sign as r²SCAN+rVV10."}, {"quantity": "reaction energy before anything leaves", "definition": "The energy of the path's end less that of the reactants apart.", "eV": {"r²SCAN+rVV10": -1.75, "CCSD(T) on a cluster": -1.65, "HSE06-D3(BJ)": -1.64, "rev-vdW-DF2": -1.61, "RPBE": -1.1, "ωB97M-V on a cluster": -1.68}, "agreement": "The slab's 3 methods with dispersion agree on the sign, and span 0.14 eV, or 8% of r²SCAN+rVV10's value. RPBE, without dispersion, has the same sign as r²SCAN+rVV10.", "zero_point_term_to_add_eV": {"r²SCAN+rVV10": 0.15}}, {"quantity": "desorption energy of what leaves", "definition": "The energy of the products apart less that of the path's end. It includes the surface's relaxation afterwards, and no barrier to it was searched for.", "eV": {"r²SCAN+rVV10": 0.74, "CCSD(T) on a cluster": 0.73, "HSE06-D3(BJ)": 0.75, "rev-vdW-DF2": 0.72, "RPBE": 0.07, "ωB97M-V on a cluster": 0.75}, "agreement": "The slab's 3 methods with dispersion agree on the sign, and span 0.03 eV, or 4% of r²SCAN+rVV10's value. RPBE, without dispersion, has the same sign as r²SCAN+rVV10.", "zero_point_term_to_add_eV": {"r²SCAN+rVV10": -0.12}}], "rate_constants": {"about": "log₁₀ of rates in s⁻¹ over one saddle at one site, by harmonic transition-state theory. Each takes its method's energies, and r²SCAN+rVV10's quantum vibrations of the atoms that the zero-point terms cover, with those under 50 cm⁻¹ raised to that. The spread is that of the methods with dispersion. It isn't the whole error, since tunnelling, other paths, anharmonic motion and the other atoms' entropy are left out. None is given where a barrier is too low for the theory, or from a molecule that the method binds by under 3kT. They haven't been checked against measurements, and aren't rates of growth or etching.", "tables": [{"of": "From intermediate 2 over saddle 3. In RPBE another of the path's rises is larger, so there the step can be slower than this.", "rates": [{"celsius": 25, "log10_per_second": {"r²SCAN+rVV10": 0.2, "CCSD(T) on a cluster": 0.6, "HSE06-D3(BJ)": -1.4, "rev-vdW-DF2": 0.0, "RPBE": 1.0, "ωB97M-V on a cluster": 0.7}, "spread_in_decades": 2.1}, {"celsius": 250, "log10_per_second": {"r²SCAN+rVV10": 6.2, "CCSD(T) on a cluster": 6.5, "HSE06-D3(BJ)": 5.3, "rev-vdW-DF2": 6.1, "RPBE": 6.7, "ωB97M-V on a cluster": 6.5}, "spread_in_decades": 1.2}, {"celsius": 600, "log10_per_second": {"r²SCAN+rVV10": 9.5, "CCSD(T) on a cluster": 9.7, "HSE06-D3(BJ)": 9.0, "rev-vdW-DF2": 9.4, "RPBE": 9.8, "ωB97M-V on a cluster": 9.7}, "spread_in_decades": 0.7}]}, {"of": "Backwards from the path's end over saddle 3. The molecule can desorb instead, so this doesn't rank gases by how readily they react.", "rates": [{"celsius": 25, "log10_per_second": {"r²SCAN+rVV10": -6.3, "CCSD(T) on a cluster": -8.3, "HSE06-D3(BJ)": -7.1, "rev-vdW-DF2": -5.0, "RPBE": null, "ωB97M-V on a cluster": -6.6}, "spread_in_decades": 3.3}, {"celsius": 250, "log10_per_second": {"r²SCAN+rVV10": 1.5, "CCSD(T) on a cluster": 0.4, "HSE06-D3(BJ)": 1.1, "rev-vdW-DF2": 2.3, "RPBE": null, "ωB97M-V on a cluster": 1.4}, "spread_in_decades": 1.9}, {"celsius": 600, "log10_per_second": {"r²SCAN+rVV10": 5.7, "CCSD(T) on a cluster": 5.0, "HSE06-D3(BJ)": 5.4, "rev-vdW-DF2": 6.1, "RPBE": null, "ωB97M-V on a cluster": 5.6}, "spread_in_decades": 1.1}]}]}, "notes": ["Where two minima follow each other on the path, the saddle between them wasn't located. They can differ in conformation or in bonding."], "states": {"about": "All of these are r²SCAN+rVV10's, unless a key names another method. An atom's number is its place in the cell, and a bonded neighbour is any atom within about 1.3 times the sum of the covalent radii, which at a saddle can be a mere contact. Energies count from the surface before the step, with any arriving gas far away. An imaginary wavenumber is from DFT's curvature along a direction that the optimiser's model gave, so its size is roughly a lower limit. Stiff vibrations are the harmonic ones above 1300 cm⁻¹, of the atoms around the reacting bonds alone. A slab's gap and edges are those of the whole thin slab at its k-points, surface states and underside included, so they aren't the material's own. Where a molecule has no bound empty level, its LUMO is a state of its box. The dipole is the whole cell's, and is positive where its positive end is on top. Bader's charges are from VASP's smooth valence density, in basins that critic2 found, and in tests lay up to 0.23 e from those of our DFT code (about 6% of Si's, and 10% of H's). ", "in_order": [{"state": "the surface before the step", "is": "a minimum", "lengths_Å": {"Si79–N103": 1.73}, "stiff_vibrations_per_cm": [1589, 3428, 3531], "bonded_neighbours_Å": {"Si79": "N103 1.73, N67 1.73, N65 1.73, N69 1.74", "N103": "H115 1.01, H113 1.02, Si79 1.73"}, "bader_charges_e": {"Si79": 3.09, "N103": -1.66}, "gap_eV": {"r²SCAN+rVV10": 4.13, "HSE06-D3(BJ)": 4.67}, "band_edges_from_the_vacuum_eV": {"r²SCAN+rVV10": {"highest_filled": -4.84, "lowest_empty": -0.72}, "HSE06-D3(BJ)": {"highest_filled": -5.52, "lowest_empty": -0.85}}, "dipole_e_Å": 0.64}, {"state": "the first arriving gas", "is": "a molecule of HF", "lengths_Å": {"F121–H122": 0.92}, "stiff_vibrations_per_cm": [4055], "bonded_neighbours_Å": {"F121": "H122 0.92", "H122": "F121 0.92"}, "bader_charges_e": {"F121": -0.77, "H122": 0.77}, "homo_lumo_gap_eV": {"r²SCAN+rVV10": 9.72, "HSE06-D3(BJ)": 10.73}}, {"state": "the second arriving gas", "is": "a molecule of NH₃", "lengths_Å": {"N123–H124": 1.01}, "stiff_vibrations_per_cm": [1663, 1665, 3449, 3570, 3574], "bonded_neighbours_Å": {"N123": "H125 1.01, H124 1.01, H126 1.01", "H124": "N123 1.01"}, "bader_charges_e": {"N123": -1.23, "H124": 0.41}, "homo_lumo_gap_eV": {"r²SCAN+rVV10": 6.21, "HSE06-D3(BJ)": 6.75}}, {"state": "the path's start", "is": "a minimum", "energy_eV": -1.44, "lengths_Å": {"Si79–F121": 5.33, "N123–H122": 1.37, "N103–H124": 2.05, "F121–H122": 1.08, "N123–H124": 1.04, "Si79–N103": 1.73}, "bonded_neighbours_Å": {"Si79": "N103 1.73, N69 1.73, N67 1.74, N65 1.74", "N103": "H115 1.02, H113 1.02, Si79 1.73", "F121": "H122 1.08", "H122": "F121 1.08", "N123": "H125 1.01, H126 1.02, H124 1.04", "H124": "N123 1.04"}, "bader_charges_e": {"Si79": 3.09, "N103": -1.72, "F121": -0.82, "H122": 0.68, "N123": -1.33, "H124": 0.52, "sum over the atoms from the gas": -0.04}, "gap_eV": {"r²SCAN+rVV10": 4.09, "HSE06-D3(BJ)": 4.66}, "dipole_e_Å": 0.67}, {"state": "saddle 1", "is": "a saddle", "energy_eV": -1.13, "lengths_Å": {"Si79–F121": 4.56, "N123–H122": 1.1, "N103–H124": 1.33, "F121–H122": 1.41, "N123–H124": 1.28, "Si79–N103": 1.78}, "angles_deg": {"H122–F121–Si79": 57, "N103–Si79–F121": 70, "F121–H122–N123": 178, "H124–N123–H122": 113, "N123–H124–N103": 176, "Si79–N103–H124": 117}, "imaginary_wavenumber_per_cm": 786, "bonded_neighbours_Å": {"Si79": "N69 1.72, N67 1.72, N65 1.72, N103 1.78", "N103": "H115 1.03, H113 1.03, H124 1.33, Si79 1.78", "F121": "none", "H122": "N123 1.10", "N123": "H126 1.02, H125 1.02, H122 1.10, H124 1.28", "H124": "N123 1.28, N103 1.33"}, "bader_charges_e": {"Si79": 3.09, "N103": -1.66, "F121": -0.83, "H122": 0.6, "N123": -1.28, "H124": 0.53}, "gap_eV": {"r²SCAN+rVV10": 3.58, "HSE06-D3(BJ)": 4.08}, "dipole_e_Å": 1.04}, {"state": "intermediate 1", "is": "a minimum", "energy_eV": -1.24, "lengths_Å": {"Si79–F121": 4.6, "N123–H122": 1.05, "N103–H124": 1.08, "F121–H122": 1.59, "N123–H124": 1.71, "Si79–N103": 1.82}}, {"state": "intermediate 2", "is": "a minimum", "energy_eV": -1.46, "lengths_Å": {"Si79–F121": 3.27, "N123–H122": 1.03, "N103–H124": 1.1, "F121–H122": 1.84, "N123–H124": 3.32, "Si79–N103": 1.8}, "bonded_neighbours_Å": {"Si79": "N69 1.70, N67 1.71, N65 1.71, N103 1.80", "N103": "H113 1.03, H115 1.04, H124 1.10, Si79 1.80", "F121": "none", "H122": "N123 1.03", "N123": "H125 1.02, H126 1.02, H122 1.03", "H124": "N103 1.10"}, "bader_charges_e": {"Si79": 3.09, "N103": -1.67, "F121": -0.83, "H122": 0.49, "N123": -1.32, "H124": 0.6}, "gap_eV": {"r²SCAN+rVV10": 3.86, "HSE06-D3(BJ)": 4.46}, "dipole_e_Å": 0.71}, {"state": "saddle 2", "is": "a saddle", "energy_eV": -0.84, "lengths_Å": {"Si79–F121": 2.18, "N123–H122": 1.03, "N103–H124": 1.02, "F121–H122": 1.85, "N123–H124": 3.69, "Si79–N103": 1.85}, "angles_deg": {"H122–F121–Si79": 125, "N103–Si79–F121": 73, "F121–H122–N123": 170, "H124–N123–H122": 34, "N123–H124–N103": 106, "Si79–N103–H124": 108}, "bonded_neighbours_Å": {"Si79": "N67 1.72, N69 1.72, N65 1.80, N103 1.85, F121 2.18", "N103": "H113 1.01, H124 1.02, H115 1.08, Si79 1.85", "F121": "Si79 2.18", "H122": "N123 1.03", "N123": "H125 1.01, H126 1.02, H122 1.03", "H124": "N103 1.02"}, "bader_charges_e": {"Si79": 3.1, "N103": -1.55, "F121": -0.85, "H122": 0.5, "N123": -1.33, "H124": 0.51}, "gap_eV": {"r²SCAN+rVV10": 3.74, "HSE06-D3(BJ)": 4.31}, "dipole_e_Å": 0.91}, {"state": "intermediate 3", "is": "a minimum", "energy_eV": -1.0, "lengths_Å": {"Si79–F121": 1.77, "N123–H122": 1.02, "N103–H124": 1.01, "F121–H122": 1.99, "N123–H124": 4.32, "Si79–N103": 1.91}}, {"state": "intermediate 4", "is": "a minimum", "energy_eV": -1.0, "lengths_Å": {"Si79–F121": 1.75, "N123–H122": 1.02, "N103–H124": 1.01, "F121–H122": 2.34, "N123–H124": 4.42, "Si79–N103": 1.91}}, {"state": "saddle 3", "is": "a saddle", "energy_eV": -0.66, "lengths_Å": {"Si79–F121": 1.65, "N123–H122": 1.02, "N103–H124": 1.01, "F121–H122": 2.41, "N123–H124": 5.02, "Si79–N103": 2.5}, "angles_deg": {"H122–F121–Si79": 141, "N103–Si79–F121": 69, "F121–H122–N123": 126, "H124–N123–H122": 34, "N123–H124–N103": 79, "Si79–N103–H124": 106}, "bonded_neighbours_Å": {"Si79": "F121 1.65, N69 1.74, N67 1.75, N65 1.77", "N103": "H124 1.01, H113 1.01, H115 1.02", "F121": "Si79 1.65", "H122": "N123 1.02", "N123": "H125 1.01, H122 1.02, H126 1.02", "H124": "N103 1.01"}, "bader_charges_e": {"Si79": 3.11, "N103": -1.3, "F121": -0.88, "H122": 0.43, "N123": -1.29, "H124": 0.45}, "gap_eV": {"r²SCAN+rVV10": 3.96, "HSE06-D3(BJ)": 4.52}, "dipole_e_Å": 0.75}, {"state": "the path's end", "is": "a minimum", "energy_eV": -1.75, "lengths_Å": {"Si79–F121": 1.62, "N123–H122": 1.02, "N103–H124": 1.02, "F121–H122": 2.45, "N123–H124": 5.5, "Si79–N103": 3.99}, "bonded_neighbours_Å": {"Si79": "F121 1.62, N69 1.71, N65 1.71, N67 1.71", "N103": "H113 1.02, H124 1.02, H115 1.03", "F121": "Si79 1.62", "H122": "N123 1.02", "N123": "H125 1.01, H122 1.02, H126 1.02", "H124": "N103 1.02"}, "bader_charges_e": {"Si79": 3.14, "N103": -1.29, "F121": -0.88, "H122": 0.44, "N123": -1.3, "H124": 0.4}, "gap_eV": {"r²SCAN+rVV10": 3.93, "HSE06-D3(BJ)": 4.52}, "dipole_e_Å": 0.66}, {"state": "the surface after the step", "is": "a minimum", "lengths_Å": {"Si79–F121": 1.62}, "bonded_neighbours_Å": {"Si79": "F121 1.62, N69 1.70, N67 1.70, N65 1.71", "F121": "Si79 1.62"}, "bader_charges_e": {"Si79": 3.14, "F121": -0.87}, "gap_eV": {"r²SCAN+rVV10": 4.2, "HSE06-D3(BJ)": 4.77}, "band_edges_from_the_vacuum_eV": {"r²SCAN+rVV10": {"highest_filled": -4.95, "lowest_empty": -0.75}, "HSE06-D3(BJ)": {"highest_filled": -5.61, "lowest_empty": -0.85}}, "dipole_e_Å": 0.54}, {"state": "the first leaving gas", "is": "a molecule of NH₃", "lengths_Å": {"N103–H124": 1.01}, "stiff_vibrations_per_cm": [1664, 1666, 3451, 3573, 3575], "bonded_neighbours_Å": {"N103": "H124 1.01, H115 1.01, H113 1.01", "H124": "N103 1.01"}, "bader_charges_e": {"N103": -1.23, "H124": 0.4}, "homo_lumo_gap_eV": {"r²SCAN+rVV10": 6.21, "HSE06-D3(BJ)": 6.75}}, {"state": "the second leaving gas", "is": "a molecule of NH₃", "lengths_Å": {"N123–H122": 1.01}, "stiff_vibrations_per_cm": [1661, 1662, 3443, 3564, 3565], "bonded_neighbours_Å": {"H122": "N123 1.01", "N123": "H126 1.01, H125 1.01, H122 1.01"}, "bader_charges_e": {"H122": 0.39, "N123": -1.2}, "homo_lumo_gap_eV": {"r²SCAN+rVV10": 6.21, "HSE06-D3(BJ)": 6.76}}]}, "structures": {"about": "Positions in Å of the reacting groups and the atoms that hold them, with the vacuum along +z. The minima and saddles are r²SCAN+rVV10's. The slab is periodic in its plane, so two bonded atoms may be printed a cell apart.", "the path's start": "N65 0.26 8.03 12.17; N67 2.95 8.86 12.37; N69 0.75 10.77 12.36; Si79 1.33 9.22 12.87; N103 1.35 9.24 14.60; H113 1.74 8.37 14.97; H115 0.43 9.43 14.99; F121 5.37 11.85 15.13; H122 4.30 11.79 15.21; N123 2.93 11.78 15.30; H124 2.48 10.87 15.11; H125 2.66 12.08 16.24; H126 2.55 12.45 14.63", "saddle 1": "N65 0.28 8.05 12.14; N67 2.97 8.90 12.40; N69 0.78 10.81 12.40; Si79 1.34 9.24 12.81; N103 1.25 9.12 14.59; H113 1.58 8.19 14.87; H115 0.28 9.31 14.88; F121 4.12 12.31 14.71; H122 3.32 11.45 15.47; N123 2.67 10.75 16.04; H124 1.98 9.97 15.29; H125 3.26 10.21 16.66; H126 2.06 11.30 16.63", "saddle 2": "N65 0.28 8.05 12.18; N67 2.93 8.81 12.28; N69 0.71 10.76 12.31; Si79 1.39 9.28 12.87; N103 0.91 8.88 14.61; H113 0.69 7.90 14.73; H115 0.07 9.53 14.79; F121 2.58 10.58 14.17; H122 1.92 12.04 15.10; N123 1.41 12.83 15.51; H124 1.67 9.16 15.22; H125 1.65 12.87 16.50; H126 1.80 13.68 15.09", "saddle 3": "N65 0.28 8.05 12.14; N67 2.91 8.81 12.30; N69 0.71 10.73 12.29; Si79 1.34 9.23 12.93; N103 0.35 8.00 14.86; H113 -0.22 7.18 14.73; H115 -0.21 8.77 15.22; F121 1.88 9.85 14.36; H122 1.93 11.91 15.60; N123 1.49 12.78 15.33; H124 1.13 7.77 15.47; H125 1.86 13.51 15.92; H126 1.82 12.96 14.38", "the path's end": "N65 0.25 8.02 12.16; N67 2.94 8.86 12.32; N69 0.76 10.77 12.35; Si79 1.32 9.21 12.75; N103 -1.44 7.61 15.15; H113 -1.64 7.51 16.14; H115 -1.24 8.61 15.00; F121 1.30 9.11 14.36; H122 2.16 11.17 15.36; N123 1.79 12.11 15.44; H124 -0.55 7.15 14.99; H125 2.32 12.59 16.16; H126 1.97 12.57 14.55"}, "run_times": ["search for the step's paths with the learned potential PET-MAD and D3(BJ) (126 atoms): 5,428 s on 16 vCPUs (AMD EPYC).", "starts for a second search with the learned potential PET-MAD and D3(BJ) (126 atoms): 581 s on 8 vCPUs (AMD EPYC).", "searches for saddles and their ends with a learned potential, and not DFT (126 atoms): 217 s on one shared H100.", "single points on a second search's paths with the learned potential PET-MAD and D3(BJ) (126 atoms): 160 s on 4 vCPUs (AMD EPYC).", "search for the lowest product with the learned potential PET-MAD and D3(BJ), 2 runs (122 to 126 atoms): 312 to 449 s each on 16 vCPUs (AMD EPYC, Intel Xeon).", "first guesses at the step's saddles with the learned potential PET-MAD and D3(BJ) (122 atoms): 339 s on 16 vCPUs (Intel Xeon).", "relaxations with a learned potential, and not DFT (118 atoms): 36 s on one shared H100.", "checks of the proposed structures with the learned potential PET-MAD and D3(BJ) (122 atoms): 61 s on 8 vCPUs (Intel Xeon).", "search for adsorbed complexes with the learned potential PET-MAD and D3(BJ), 3 runs (126 atoms): 861 to 1,239 s each on 16 vCPUs (AMD EPYC, Intel Xeon).", "single points of a molecule or a capped cluster in HSE06-D3(BJ), ωB97M-V, r²SCAN+rVV10, in a triple-zeta basis, in PySCF, 12 runs (2 to 19 atoms): 8 to 161 s each on 8 vCPUs (AMD EPYC).", "CCSD(T) of a molecule or a capped cluster in a triple-zeta basis, with MP2 in a quadruple-zeta one, in PySCF, 6 runs (2 to 13 atoms): 7 to 78 s each on 8 vCPUs (AMD EPYC).", "CCSD(T) of a molecule or a capped cluster in a triple-zeta basis, with MP2 in a quadruple-zeta one, in PySCF, 6 runs (19 atoms): 240 to 437 s each on 16 vCPUs (AMD EPYC, Intel Xeon)."]}